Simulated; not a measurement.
{"formula": "RuAsO4", "space_group": "I4_1md", "property": "Mössbauer parameters", "of": {"nucleus": "99Ru"}, "method": {"name": "r²SCAN", "program": "dft", "known_error": "In our tests its isomer shifts missed 11 measured ones by 0.06 mm/s on average, of a range of 1.9."}, "notes": ["The parameters are for atoms at rest. Velocities are for the γ ray of 89.4 keV. The coupling is eQVzz, for the excited level's tabulated quadrupole moment Q of +231 mb (Stone, IAEA, INDC(NDS)-0833, 2021).", "The hyperfine field rests on the calculated magnetic order, leaves out its orbital and dipolar parts, which can be as large, and isn't given as a value. In our tests on two oxides, with parallel spins, it was 0.9 and 2.9 times the measured one.", "The isomer shift is against Ru metal, from the density at the nucleus by a straight line that is fitted to the measured shifts of 11 sites. Four of those are complex ions, which we calculated in salts of our own choice. We haven't compared this nucleus's calculated couplings with measured ones.", "The gradients are those of the magnetic state, whose order, uneven filling of the orbitals or slight distortion can give a site a gradient or an asymmetry that the structure's symmetry forbids.", "The gradient at Ru depends on how its open d shell is filled, which spin–orbit coupling, left out here, can change. In our tests on four salts of Fe with nearly degenerate d orbitals, the splittings were mostly 1.6 to 3 times too large.", "The remaining notes are on the crystal's structure and ground state.", "Without a U, r²SCAN can turn an insulating oxide or halide with moments into a metal.", "r²SCAN can give a metal moments that are too large, or that the real one lacks, and can choose the wrong order."], "caution": "The crystal's structure or ground state is in some doubt; see the notes after the results.", "values": {"sites": {"Ru": {"isomer_shift_mm_per_s": -0.45, "quadrupole_coupling_mm_per_s": -0.91, "Vzz_1e21_V_per_m2": -11.7, "asymmetry": 0.74, "Vzz_axis": "along c", "contact_hyperfine_field_T": null}}}, "structure": {"cell": {"a": 6.345, "c": 6.021}, "sites": [["Ru", "4a", 0, 0, 0], ["As", "4a", 0, 0, 0.4878], ["O", "8b", 0, 0.1921, 0.7235], ["O", "8b", 0, 0.191, 0.2558]], "relaxed_in": "r²SCAN", "starting_structure": "a calculated one from the Alexandria database"}, "ground_state": {"method": "r²SCAN", "program": "dft", "energy_above_hull_meV_per_atom": 40, "magnetic_order": "antiferromagnetic"}, "notes_on_the_results": {"notes": ["At Ru the calculation gives a contact hyperfine field of size 16.4 T.", "By Löwdin's projections, Ru's d orbitals hold 6.42 electrons, and dxy + dx²−y² − (dxz + dyz)/2 − dz² is −0.22, with z along the axis of Vzz. These counts move charge from anions to cations, so they compare only between sites with like neighbours, and to about 0.03 electron. A positive imbalance makes Vzz more positive, but uneven p orbitals, which aren't counted, often outweigh it.", "The remaining notes are on the crystal's structure and ground state.", "The ground state leaves out spin–orbit coupling, which is strong on Ru, and can change or remove the moments, and with them the order and any gap."]}, "run_times": {"this_property": ["r²SCAN single point with electric field gradients, 2 runs (12 atoms, spin-polarised): 41 s (9×9×9 k-mesh) and 66 s (1,536 k-points) on 16 vCPUs (AMD EPYC).", "r²SCAN single point (12 atoms, 9×9×9 k-mesh, spin-polarised): 63 s on 16 vCPUs (AMD EPYC).", "Together these used 45 vCPU-minutes."]}}